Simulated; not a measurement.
{"formula": "Na2PdCr2O8", "space_group": "P-1", "property": "band gap", "method": {"name": "HSE06, without phonons or spin–orbit coupling, but for the values that name the coupling", "program": "dft", "known_error": "In our tests on eight compounds of Cr, Fe, Co or Ni without moments, HSE06's gap was always wider than the measured one, by 0.5 to 2.3 eV, about as much as it lay above plain r²SCAN's."}, "notes": ["Coordinates of k are in the reciprocal axes of the conventional cell."], "caution": "The crystal's structure or ground state is in some doubt; see the notes after the results.", "values": {"band_gap_eV": 2.47, "gap_type": "indirect", "valence_top_at": "zone-boundary point k = (0, 0.5, 0)", "conduction_bottom_at": "zone-boundary point k = (0, 0, 0.5)", "least_direct_gap_eV": 2.5, "least_direct_gap_at": "zone-boundary point k = (0, 0, 0.5)", "band_gap_with_spin_orbit_eV": 2.43}, "structure": {"cell": {"a": 5.341, "b": 5.474, "c": 7.17, "alpha": 63.65, "beta": 90.77, "gamma": 73.31}, "sites": [["Na", "2i", 0.2367, 0.1858, 0.3278], ["Pd", "1a", 0, 0, 0], ["Cr", "2i", 0.3773, 0.3801, 0.769], ["O", "2i", 0.211, 0.7179, 0.6303], ["O", "2i", 0.2242, 0.2396, -0.0225], ["O", "2i", 0.3155, 0.6465, 0.1454], ["O", "2i", 0.3864, 0.2144, 0.6304]], "relaxed_in": "r²SCAN", "starting_structure": "a calculated one from the Open Quantum Materials Database"}, "ground_state": {"method": "r²SCAN", "program": "dft", "energy_above_hull_meV_per_atom": 5, "band_gap_eV": 1.22, "magnetic_order": "none"}, "notes_on_the_results": {"notes": ["The gap with spin–orbit coupling is HSE06's, less the 0.04 eV that the coupling takes from the gap in r²SCAN on this structure.", "The remaining notes are on the crystal's structure and ground state.", "The crystal's relaxation moved far from the starting structure."]}, "run_times": {"this_property": ["HSE06 single point with band energies (13 atoms, 90 k-points, bands at 6 k-points): 37 s on 16 vCPUs (Intel Xeon).", "r²SCAN+SOC single point with band energies (13 atoms, 60 k-points, with a search for the band edges over many further k-points): 25 s on 16 vCPUs (Intel Xeon).", "Together these used 17 vCPU-minutes.", "Of these, the runs added for a study of the band edges with spin–orbit coupling (methods run: r²SCAN+SOC) used 6.7 vCPU-minutes.", "A calculation may also rest on runs that weren't added for it."]}}